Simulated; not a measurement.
{"formula": "Ba2Pd5Ge4", "space_group": "Fmmm", "property": "relaxed structure and formation energy", "method": {"name": "r²SCAN", "program": "dft", "known_error": "On alloys and other crystals with few anions or none in our tests, it missed measured formation enthalpies by 0.05 eV per atom and volumes by 1.5% on average. Its competing phases and elements may have used any of our builds. Put on one zero, their energies agreed within 0.13 meV per atom in nine of ten, but about one magnetic run in fifty ended in another state."}, "notes": ["A learned potential took the relaxation's first steps, and DFT finished it. No distortion of lower symmetry was looked for, except any that an order of spins or orbitals brings, so the crystal may be unstable against one.", "The hull is built from a list of measured and predicted phases of these elements, in the same method. Most of those were relaxed by a learned potential and then loosely by DFT, which in a few left the potential's cell as it was.", "In our tests the cohesive energies of 22 transition metals missed by 0.4 eV per atom on average, and a compound carries its elements' errors in proportion.", "The states at the Fermi level are averaged over about 0.1 eV.", "A label such as Pd1 counts that element's sites, in the structure's order.", "The formation energy is relative to bcc Ba, fcc Pd (ferromagnetic in r²SCAN, unlike the real metal; the moments lower that metal by about 10 meV per Pd atom) and diamond Ge."], "structure": {"cell": {"a": 6.113, "b": 11.022, "c": 13.973}, "sites": [["Ba", "8i", 0, 0, 0.3599], ["Pd", "4a", 0, 0, 0], ["Pd", "8e", 0.25, 0.25, 0], ["Pd", "8f", 0.25, 0.25, 0.25], ["Ge", "16m", 0, 0.1615, 0.1265]], "relaxed_in": "r²SCAN", "before_relaxation": {"source": "a calculated one from the Alexandria database", "space_group": "Fmmm", "cell": {"a": 6.188, "b": 11.001, "c": 14.159}, "sites": [["Ba", "8i", 0, 0, 0.3604], ["Pd", "4a", 0, 0, 0], ["Pd", "8e", 0.25, 0.25, 0], ["Pd", "8f", 0.25, 0.25, 0.25], ["Ge", "16m", 0, 0.1615, 0.1268]]}}, "values": {"formation_energy_eV_per_atom": -0.655, "energy_above_hull_meV_per_atom": 54, "cohesive_energy_eV_per_atom": 4.3, "band_gap_eV": 0.0, "states_at_fermi_level_per_eV_per_atom": 0.48, "unenhanced_sommerfeld_coefficient_mJ_per_K2_per_mol_of_atoms": 1.14, "density_g_per_cm3": 7.74, "volume_Å3_per_atom": 21.4, "magnetic_order": "none", "dimensions_of_bonding": 3, "is_polar": false, "nearest_neighbours_Å": {"Pd–Ge": 2.5, "Ba–Pd": 3.51}, "neighbours": {"Ba": "10 Pd (4 at 3.51, 2 at 3.63 and 4 at 3.71 Å), 8 Ge (4 at 3.54, 2 at 3.72 and 2 at 3.74 Å) and 3 Ba (1 at 3.91 and 2 at 4.33 Å)", "Pd1": "4 Ge at 2.51 Å, 4 Pd at 3.15 Å and 4 Ba at 3.63 Å", "Pd2": "4 Ge at 2.53 Å, 6 Pd (2 at 3.06, 2 at 3.15 and 2 at 3.49 Å) and 4 Ba at 3.71 Å", "Pd3": "4 Ge at 2.50 Å, 2 Pd at 3.06 Å and 4 Ba at 3.51 Å [2 more Pd at 3.49 Å]", "Ge": "5 Pd (2 at 2.50, 1 at 2.51 and 2 at 2.53 Å), 4 Ge (1 at 3.54, 1 at 3.56 and 2 at 3.63 Å) and 4 Ba (2 at 3.54, 1 at 3.72 and 1 at 3.74 Å)"}, "lowest_mixture_of_other_formulas": [{"formula": "BaPd2Ge2", "space_group": "Cmcm", "share_of_atoms": 0.455, "formation_energy_eV_per_atom": -0.717, "structure_is_from": "Alexandria"}, {"formula": "BaPd5Ge3", "space_group": "Cmcm", "share_of_atoms": 0.409, "formation_energy_eV_per_atom": -0.649, "structure_is_from": "Alexandria"}, {"formula": "BaPdGe", "space_group": "P2_13", "share_of_atoms": 0.136, "formation_energy_eV_per_atom": -0.822, "structure_is_by_analogy": true}], "energy_above_that_mixture_meV_per_atom": 48}, "measured": ["Measured on Ba2Ge4Pd5 (Cmce): volume 20.69 Å³/atom (173 K, diffraction)."], "notes_on_the_results": {"notes": ["The crystal lies 54 meV per atom above another structure of this formula, a measured one (COD 7029960) in space group Cmce. That structure has a formation energy of −0.709 eV per atom and 21.1 Å³ per atom, and is listed with 22 atoms in its primitive cell. On its own mesh of k-points, that structure's gap is zero in r²SCAN.", "No lower state came from starting with parallel spins."]}, "run_times": {"relaxation_and_ground_state": ["The learned potential PET-MAD, first guess at the structure, which DFT may not use (11 atoms): 11 s on 4 vCPUs (AMD EPYC).", "r²SCAN single point, 4 runs (11 atoms): from 14 s (160 k-points, light settings) to 34 s (160 k-points, spin-polarised, light settings) on 4 vCPUs (Intel Xeon), summing to 93 s.", "r²SCAN single point (11 atoms, 8×8×8 k-mesh): 19 s on 16 vCPUs (Intel Xeon).", "r²SCAN relaxation (11 atoms, 192 k-points, 6 steps): 18 s on 16 vCPUs (Intel Xeon).", "r²SCAN single point with band energies (11 atoms, 240 k-points, bands at 160 k-points): 13 s on 16 vCPUs (Intel Xeon).", "Together these used 20 vCPU-minutes."]}}